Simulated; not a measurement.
{"formula": "BiVO4", "space_group": "I4_1/amd", "property": "relaxed structure and ground state", "method": {"name": "r²SCAN+D3", "program": "dft", "in_general": "The crystal is relaxed with density functional theory in a plane-wave PAW code, using r²SCAN+D3, with spin. That is r²SCAN, a meta-GGA functional, with the D3(BJ) correction for dispersion forces. DFT starts from a learned potential's guess (PET-MAD or PET-OMat) where that lies near the starting structure, and from the starting structure too where the guess goes far. A few collinear magnetic orders are tried wherever a moment survives, and the relaxation keeps the starting symmetry unless such an order lowers it. All this is at 0 K, for perfectly ordered crystals, without zero-point energy, spin–orbit coupling or a Hubbard U. D3 adds an attraction between pairs of atoms, whose strength goes by their elements and their numbers of neighbours. It is used with Becke–Johnson damping and without its three-body term. D4 has one, but its pair terms differ too, since they depend on charges and have other fitted numbers. In the binding between layers, chains or molecules, that difference outweighed the triples in about half of 38 crystals that we compared. For some elements the pairs' strength can change abruptly with the number of neighbours, which put steps of up to 75 meV per atom in the energies of their measured crystals as we scaled the cells. Such steps turned up with Cr, Mn, Fe, Co, Ni, Ge, Mo, Tc, Ru, Pd, In, Sn, W, Re, Tl and Pb, though seldom with some of them.", "caveats": ["Spin–orbit coupling, which is left out, may narrow this gap. In our tests on 266 insulators with bismuth, pooled over methods from PBE and r²SCAN to hybrids and G₀W₀, it took 0.45 eV off the gap in the median, and up to 1.7."]}, "values": {"volume_Å3_per_atom": 14.19, "density_g_per_cm3": 6.32, "formation_energy_eV_per_atom": -2.122, "band_gap_eV": 2.82, "least_direct_gap_eV": 2.82, "magnetic_order": "none"}, "structure": {"origin_choice": 2, "cell": {"a": 7.276, "c": 6.432}, "sites": [["Bi", "4a", 0, 0.75, 0.125], ["V", "4b", 0, 0.25, 0.375], ["O", "16h", 0, 0.0685, 0.2059]], "relaxed_in": "r²SCAN+D3", "starting_structure": "a measured one from the Crystallography Open Database", "before_relaxation": {"space_group": "I4_1/amd", "origin_choice": 2, "cell": {"a": 7.303, "c": 6.584}, "sites": [["Bi", "4a", 0, 0.75, 0.125], ["V", "4b", 0, 0.25, 0.375], ["O", "16h", 0, 0.072, 0.208]]}}, "measured": ["Measured at an unlisted temperature: a = 7.303 Å and c = 6.584 Å (Neues Jahrbuch für Mineralogie, Monatshefte, page 151, 1981; COD 9011741). The relaxed volume is 3.0% smaller. In the measured cell, the relaxed fractional coordinates put every atom within 0.03 Å of its measured place."], "notes_on_the_results": {"notes": ["Relaxed BiVO₄: space group I4_1/amd, 12 atoms in the primitive cell, 14.19 Å³ per atom, 6.32 g/cm³", "Neighbours: Bi has 8 O (4 at 2.37 and 4 at 2.50 Å) [distorted BiO₈ triangular dodecahedron]. V has 4 O at 1.71 Å [VO₄ tetrahedron, angles 101 to 114°]. O has 1 V at 1.71 Å and 2 Bi at 2.37 and 2.50 Å. The shortest Bi–V distance is 3.22 Å, Bi–Bi 3.98 Å and V–V 3.98 Å.", "Formation energy: −2.122 eV per atom, from rhombohedral Bi (space group R-3m), bcc V (space group Im-3m) and O₂ molecules.", "Magnetism: no moments survive from a start with parallel spins.", "Band gap (r²SCAN+D3): 2.82 eV, direct, at a point near k = (0.02, 0, 0.66). Spin–orbit coupling, which is left out, may narrow this gap. In our tests on 266 insulators with bismuth, pooled over methods from PBE and r²SCAN to hybrids and G₀W₀, it took 0.45 eV off the gap in the median, and up to 1.7. Here k is in the reciprocal axes of the conventional cell."]}, "run_times": {"this_calculation": ["r²SCAN+D3 single point, 2 runs (12 atoms): 6 s (4×4×4 k-mesh, spin-polarised) and 7 s (6×6×6 k-mesh) on 4 vCPUs (AMD EPYC).", "r²SCAN+D3 relaxation (12 atoms, 4×4×4 k-mesh, 6 steps): 10 s on 4 vCPUs (AMD EPYC).", "r²SCAN+D3 single point with band energies, 3 runs (12 atoms, 4×4×4 k-mesh): from 7 s (bands at 32 k-points) to 9 s (bands at 61 k-points) on 4 vCPUs (AMD EPYC), summing to 23 s.", "s-dftd3, D3 dispersion energies at several volumes (12 atoms): 1 s on 4 vCPUs (Intel Xeon).", "Together these used 3.1 vCPU-minutes."]}}